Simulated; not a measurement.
{"formula": "MgFe2O5", "space_group": "Cmcm", "property": "magnetic ground state among collinear orders", "method": {"name": "r²SCAN+U (U = 2.5 eV on Fe)", "program": "dft", "known_error": "On oxides and halides with a U in our tests, it told rightly whether a magnet has a net moment or is an antiferromagnet in 158 of 184, missed measured ordered moments by 0.3 μB on average, and gave an order to 10 of 11 that really have none. Its competing phases and elements may have used any of our builds. Put on one zero, their energies agreed within 0.13 meV per atom in nine of ten, but about one magnetic run in fifty ended in another state."}, "notes": ["The moments are spins alone, and a site's is that within a sphere whose radius is about 0.4 of its atom's shortest bond.", "A label such as O2 counts that element's sites, in the structure's order.", "In our tests on oxides, the gap in r²SCAN with a U missed measured ones by 0.5 eV on average, and was about as often too wide as too narrow."], "caution": "Some of these results are doubtful; see the notes after them.", "structure": {"cell": {"a": 3.943, "b": 9.425, "c": 9.483}, "sites": [["Mg", "4c", 0, 0.2088, 0.25], ["Fe", "8f", 0, 0.1389, 0.5582], ["O", "4c", 0, 0.7818, 0.25], ["O", "8f", 0, 0.0446, 0.1146], ["O", "8f", 0, 0.3095, 0.0537]], "relaxed_in": "r²SCAN+U (U = 2.5 eV on Fe)", "starting_structure": "a calculated one from the Alexandria database"}, "values": {"magnetic_order": "antiferromagnetic", "kind_of_order_is_decided_in_this_method": true, "net_moment_μB_per_formula_unit": 0.0, "site_moments_μB": {"Fe": [3.26, -3.26], "O2": [0.06, -0.06]}, "list_of_orders": [{"order": "spins opposed in all of the Fe–Fe pairs at 2.90 Å, half at 3.11 Å, none at 3.65 Å and all at 3.83 Å", "energy_meV_per_magnetic_atom": -13.2}, {"order": "spins opposed in none of the Fe–Fe pairs at 2.90 Å, half at 3.11 Å, none at 3.65 Å and all at 3.83 Å", "energy_meV_per_magnetic_atom": -8.6}, {"order": "the ground state's order (spins opposed in all of the Fe–Fe pairs at 2.90 Å, half at 3.11 Å, all at 3.65 Å and all at 3.83 Å)", "energy_meV_per_magnetic_atom": -5.0}, {"order": "parallel spins", "energy_meV_per_magnetic_atom": 0}]}, "ground_state": {"method": "r²SCAN+U", "program": "dft", "energy_above_hull_meV_per_atom": 156}, "notes_on_the_results": {"notes": ["By their coarse meshes of k-points, the list's energies can be several meV off.", "Spins are opposed in all of the Fe–Fe pairs at 2.84 Å and in half at 3.08 Å. The pairs that O bridges at over 140° are Fe–O–Fe at 3.94 Å (152°), all opposed.", "This is the lowest state found from 14 collinear starts. The list's distances and energies, per Fe, are from rougher runs with fewer k-points, on the structure relaxed from parallel spins. With the two compared states relaxed and with the full k-points, this state lies 51 meV per Fe below parallel spins. The order that is lowest in the list ends 1.7 meV per Fe above this one. The list leaves out further states, from +14.5 up.", "In its magnetic order, a distortion shifts atoms by up to 0.01 Å, which is averaged out in the structure that is given.", "The electrons with a U may settle in several states, and this is the lowest that a search found in this cell."]}}